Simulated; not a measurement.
{"formula": "CaGeSe2", "space_group": "Pm", "property": "refractive index and optical absorption", "method": {"name": "r²SCAN+rVV10 by independent particles, moved to HSE06's gap, without excitons, local fields, phonons or spin–orbit coupling", "program": "dft", "known_error": "In our tests on 54 crystals with direct gaps over 1.2 eV, it missed the refractive index measured below the gap by 3% on average, while Abbe numbers were about a quarter too high, and absorption near the edge was often only half the measured."}, "notes": ["The onsets share the error of HSE06's gap. In our tests on 150 semiconductors to which it gave 1 to 4 eV, HSE06 missed the measured gap by 0.3 eV on average, and was up to about 1 eV too narrow in ionic ones.", "Coordinates of k are in the reciprocal axes of the conventional cell."], "caution": "Some of these results are doubtful; see the notes after them.", "values": {"refractive_index_at_long_wavelengths": 3.29, "electronic_permittivity": 10.8, "refractive_index_at_589_nm": 3.8, "refractive_index_at_589_nm_by_polarisation": {"at 25° from a": 3.66, "at 26° from c": 3.7, "along b": 4.07}, "birefringence_at_long_wavelengths": 0.501, "birefringence_at_589_nm": 0.411, "abbe_number": null, "onset_of_direct_absorption_at_1_per_μm_eV": 1.15, "onset_above_band_gap_eV": 0.01, "onset_of_direct_absorption_at_10_per_μm_eV": 1.67, "direct_absorption_at_589_nm_per_μm": 18, "efficiency_of_an_ideal_solar_cell_0.5_μm_thick_by_direct_absorption_percent": 32.8}, "structure": {"cell": {"a": 4.203, "b": 4.056, "c": 5.879, "beta": 91.19}, "sites": [["Ca", "1a", 0, 0, 0], ["Ge", "1b", 0.4433, 0.5, 0.5369], ["Se", "1a", 0.0406, 0, 0.5036], ["Se", "1b", 0.4957, 0.5, 0.9758]], "relaxed_in": "r²SCAN+rVV10", "starting_structure": "a calculated one from the Alexandria database"}, "ground_state": {"method": "r²SCAN+rVV10", "program": "dft", "energy_above_hull_meV_per_atom": 37, "magnetic_order": "none"}, "notes_on_the_results": {"notes": ["Every transition is moved up by 0.19 eV, which makes the least direct gap 1.14 eV, as in HSE06. That is also its band gap.", "The transition across r²SCAN+rVV10's least direct gap, at a point near k = (0.5, 0.05, −0.5), is allowed: its Kane energy 2|p|²/m is 3.29 eV, as a mean over polarisations.", "Some polarisation reaches 1 per μm at 1.14 eV, and at 1.60 eV all of them do, a spread of 0.46 eV. The first polarisation lies along b and the last nearly perpendicular to the ab plane, 90° apart.", "Up to 8 eV, the mean ε₂, smoothed, has peaks of 13 at 3.2 eV and 9.8 at 5.3 eV.", "Light of 589 nm lies above the direct gap, so the index there is the real part of a complex one, which we haven't tested and which can change fast with the wavelength. The mean index doesn't rise from 656 nm to 486, where it is 3.76 and 3.74, so it has no Abbe number.", "Sunlight (AM1.5G) offers 42.9 mA/cm² above the band gap of 1.14 eV, of which a film 500 nm thick on a mirror, with no reflection at its front, absorbs 42.0. With only the radiative loss of a perfect absorber with that gap, a film's efficiency would be 32.8%.", "Spin–orbit coupling, which is left out, narrows the band gap by 0.09 eV, and may move the onsets by as much.", "The remaining notes are on the crystal's structure and ground state.", "At its size, the gap in r²SCAN+rVV10 is typically 20 to 40% too narrow, by our tests, and can be under half the real one."]}, "run_times": {"this_property": ["HSE06 single point with band energies (4 atoms, 168 k-points, bands at 5 k-points): 14 s on 16 vCPUs (AMD EPYC).", "r²SCAN+rVV10 single point with independent-particle optics, 2 runs (4 atoms, 160 k-points): 18 s (1 k-point for the optics, 12 empty bands) and 3.0 min (24 empty bands) on 4 vCPUs (AMD EPYC).", "Together these used 17 vCPU-minutes."]}}